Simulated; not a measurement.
{"title": "Al dissolved in orthorhombic MoN", "series": ["Al in conducting nitrides, between the sites", "Al in conducting nitrides, on a metal's site", "Al in conducting nitrides, on a non-metal's site", "Guests in orthorhombic MoN, between the sites", "Guests in orthorhombic MoN, on the Mo site", "Guests in orthorhombic MoN, on the N site"], "method": "Plane-wave PAW DFT in our DFT code, in a neutral periodic cell of the ideal crystal, of fixed size, at 0 K, with no zero-point energy or spin–orbit coupling. The learned potential PET-OMat-S 1.0 proposed starting structures, and gives none of the values. r²SCAN relaxed them with quicker settings: a 2×2×2 k-mesh, a smearing of 0.2 eV, coarser grids, larger cores for a host's late metals, and plane waves that fade out around 390 eV. r²SCAN's energies are single points at those structures, on a 7×7×6 mesh (interpolated from a coarser one) with that cutoff at 510 eV and a search for lower electronic and magnetic states, and are extrapolated from a smearing of 0.1 eV to none. PBEsol, RPBE and optB86b-vdW gave single points on the coarse mesh, with spin only where r²SCAN has moments and with those structures stretched to each one's own lattice, and take r²SCAN's correction for the mesh.", "definitions": "A solution energy is that of putting one guest atom in the crystal, and is positive where that costs energy. The guest comes from face-centred cubic Al. A removed host atom goes to a reservoir at either of two limits. Each is where the host meets that pure element (body-centred cubic Mo; N₂ gas) or, if that comes first, where the other element's vacancies cost nothing. Each method has its own limits, which are named as in r²SCAN. These are outer bounds, which ignore antisites, the host's other compounds and any that the guest would form. A relaxation volume is by how much the defect would swell the crystal at a fixed shape (which the bulk modulus also assumes), from the cell's pressure. The strain energy is roughly what that swelling would take off the solution energy, and hasn't been taken off. A route's highest saddle includes the making of any vacancy, and so is its activation energy in equilibrium, along its easiest direction. Routes and sites that aren't listed aren't compared, and may be lower.", "known_errors": "These solution energies haven't been checked against measurements. Interstitials' barriers in compounds haven't been checked against measurements. In compounds, activation energies were on average 51% off the measured ones, and 9 of 10 were too high. That misses our mark for the values. In tests, a final mesh 1.6 times as dense moved 9 solution energies by 0.03 eV on average (0.9% of their size, and 0.06 eV at most). Cells of twice the size moved 15 solution energies by 0.05 eV on average (1.4% of their size, and 0.19 eV at most). VASP in our DFT code's place moved 9 solution energies by 0.01 eV on average (0.3% of their size, and 0.03 eV at most).", "doubts": ["Some of these results are doubtful; see the notes after them."], "host": {"name": "orthorhombic MoN", "structure": "MnP type, a distortion of the NiAs stacking, as a model of the hexagonal δ phase, which is unstable at 0 K in r²SCAN", "space_group": "Pnma (62)", "r²SCAN lattice constants, Å": [5.619, 2.854, 5.016], "r²SCAN bulk modulus, GPa": 355, "supercell": "96 sites, at least 10.24 Å from their images", "formation energy, eV per atom": {"r²SCAN": -0.51, "PBEsol": -0.61, "RPBE": -0.22, "optB86b-vdW": -0.59}, "r²SCAN mean Bader charges, e": {"Mo": 1.48, "N": -1.48}, "r²SCAN chemical potentials, in eV from the pure elements'": {"Mo-rich": {"Mo": 0.0, "N": -1.03}, "N-rich": {"Mo": -1.03, "N": 0.0}}}, "sites": {"on the Mo site": {"solution energy, eV": {"against pure Mo": {"r²SCAN": -0.37, "PBEsol": -0.26, "RPBE": -0.35, "optB86b-vdW": -0.33}, "Mo-rich": {"r²SCAN": -0.37, "PBEsol": -0.26, "RPBE": -0.35, "optB86b-vdW": -0.33}, "N-rich": {"r²SCAN": -1.4, "PBEsol": -1.34, "RPBE": -0.79, "optB86b-vdW": -1.41}}, "agreement": "r²SCAN, PBEsol, RPBE and optB86b-vdW put its value against pure Mo from -0.37 to -0.26 eV, a spread of 30% of r²SCAN's value.", "in r²SCAN": {"guest's nearest atoms' distances, Å": {"N": [2.03, 2.05, 2.08, 2.08, 2.09, 2.11]}, "guest's Bader charge, e": 2.52, "guest's Bader volume, Å³": 3.4, "guest's moment, μB": 0.0, "relaxation volume, Å³": -2.6, "those distances in the perfect crystal, Å": {"N": [2.15, 2.18, 2.18, 2.18, 2.18, 2.22], "Mo": [2.65, 2.65]}, "guest's distance from the site, Å": 0.12, "largest move of a host atom, Å": 0.16, "strain energy of the fixed cell, eV": 0.01, "atoms around the guest (x y z from it, Å)": "N 1.23 1.38 -0.84; N 1.27 -1.39 -0.81; N -1.35 -1.37 0.81; N -1.35 1.38 0.79; N -1.28 -0.01 -1.65; N 1.36 0.01 1.61; Mo 2.76 0.06 -0.13; Mo -2.77 -0.04 -0.16; Mo 0.02 -1.55 2.44; Mo 0.03 1.56 2.45; Mo 0.01 -2.93 0.12; Mo 0.01 2.94 0.12; Mo 0.02 1.38 -2.66; Mo 0.04 -1.38 -2.69"}}, "on the N site": {"solution energy, eV": {"against pure N": {"r²SCAN": 6.45, "PBEsol": 6.1, "RPBE": 5.23, "optB86b-vdW": 6.0}, "Mo-rich": {"r²SCAN": 5.43, "PBEsol": 4.89, "RPBE": 4.79, "optB86b-vdW": 4.81}, "N-rich": {"r²SCAN": 6.45, "PBEsol": 5.96, "RPBE": 5.23, "optB86b-vdW": 5.88}}, "agreement": "r²SCAN, PBEsol, RPBE and optB86b-vdW put its value against pure N from 5.23 to 6.45 eV, a spread of 19% of r²SCAN's value.", "in r²SCAN": {"guest's nearest atoms' distances, Å": {"Mo": [2.32, 2.35, 2.36, 2.37, 2.37, 2.39], "N": [2.85, 2.85, 2.87, 2.91, 2.94, 2.99]}, "guest's Bader charge, e": 1.57, "guest's Bader volume, Å³": 6.0, "guest's moment, μB": 0.0, "relaxation volume, Å³": 11.6, "those distances in the perfect crystal, Å": {"Mo": [2.15, 2.18, 2.18, 2.18, 2.18, 2.22]}, "guest's distance from the site, Å": 0.05, "largest move of a host atom, Å": 0.24, "strain energy of the fixed cell, eV": 0.15, "atoms around the guest (x y z from it, Å)": "Mo 1.60 -0.08 1.68; Mo -1.42 1.49 -1.14; Mo -1.40 -1.53 -1.13; Mo -1.38 -0.04 1.92; Mo 1.59 1.56 -0.80; Mo 1.57 -1.60 -0.82; N -0.02 2.85 -0.03; N 0.14 1.41 2.48; N -0.02 -2.87 -0.02; N 0.13 -1.44 2.52; N 0.14 1.43 -2.57; N 0.15 -1.48 -2.60; N -2.64 1.42 0.78; N -2.69 -1.45 0.81; N 2.80 -0.02 -1.74; N -2.82 -0.03 -1.77; N 2.98 1.40 0.80; N 3.01 -1.44 0.78"}}, "added, as an interstitial": {"solution energy, eV": {"r²SCAN": 6.25, "PBEsol": 6.52, "RPBE": 6.15, "optB86b-vdW": 6.25}, "agreement": "r²SCAN, PBEsol, RPBE and optB86b-vdW put it from 6.15 to 6.52 eV, a spread of 6% of r²SCAN's value.", "in r²SCAN": {"form": "The guest lies off the sites, 1.63 Å from the nearest.", "guest's nearest atoms' distances, Å": {"N": [1.79, 1.8, 1.8]}, "guest's Bader charge, e": 2.39, "guest's Bader volume, Å³": 2.9, "guest's moment, μB": 0.0, "relaxation volume, Å³": 14.9, "atoms around the guest (x y z from it, Å)": "N -0.06 1.55 -0.90; N -0.04 -1.59 -0.85; N -0.29 -0.03 1.78; Mo 1.31 1.64 1.06; Mo 1.31 -1.66 1.08; Mo 1.31 -0.07 -1.99; Mo -1.70 -0.06 -1.69; N 2.43 -0.02 0.00; Mo -1.69 1.59 0.79; Mo -1.68 -1.63 0.77; N -3.08 -0.02 -0.03; N -0.27 2.85 1.74; N -0.28 -2.89 1.73; N -0.23 -0.03 -3.41; Mo 1.25 0.02 3.25", "strain energy of the fixed cell, eV": 0.25}}}, "compared": {"Mo-rich": {"lowest of these sites": {"r²SCAN": "Mo site", "PBEsol": "Mo site", "RPBE": "Mo site", "optB86b-vdW": "Mo site"}, "each route's highest saddle over the guest on its lowest site, eV": {"as an interstitial": {"r²SCAN": 9.05, "PBEsol": 9.25, "RPBE": 8.54, "optB86b-vdW": 8.94}, "by Mo vacancies": {"r²SCAN": 3.37, "PBEsol": 3.77, "RPBE": 2.82, "optB86b-vdW": 3.62}}, "lowest of these routes": {"r²SCAN": "by Mo vacancies", "PBEsol": "by Mo vacancies", "RPBE": "by Mo vacancies", "optB86b-vdW": "by Mo vacancies"}}, "N-rich": {"lowest of these sites": {"r²SCAN": "Mo site", "PBEsol": "Mo site", "RPBE": "Mo site", "optB86b-vdW": "Mo site"}, "each route's highest saddle over the guest on its lowest site, or in a pair with a vacancy where that lies lower, eV": {"as an interstitial": {"r²SCAN": 10.5, "PBEsol": 10.76, "RPBE": 9.33, "optB86b-vdW": 10.44}, "by Mo vacancies": {"r²SCAN": 2.77, "PBEsol": 3.14, "RPBE": 2.73, "optB86b-vdW": 2.98}}, "such a pair's depth under the lowest site, with its vacancy paid for and with no clusters, eV": {"on Mo sites": {"r²SCAN": 0.42, "PBEsol": 0.44, "RPBE": 0.35, "optB86b-vdW": 0.43}}, "lowest of these routes": {"r²SCAN": "by Mo vacancies", "PBEsol": "by Mo vacancies", "RPBE": "by Mo vacancies", "optB86b-vdW": "by Mo vacancies"}}}, "notes_on_the_results": {"doubts": ["With the quicker settings the perfect supercell distorts by itself, and gains 0.07 eV. Its defects may distort it differently, so their energies are uncertain by about that much.", "The route as an interstitial has doubts, which its own record lists.", "The route by Mo vacancies has doubts, which its own record lists."]}, "run_times": ["r²SCAN relaxation of the perfect supercell, in our DFT code (96 atoms): 48 s on 16 vCPUs (AMD EPYC).", "r²SCAN single points at the full cutoff, on the fine mesh with a search for lower electronic states, and on the coarse mesh, in our DFT code, 7 runs (96 to 97 atoms): 607 to 1,406 s each on 16 vCPUs (AMD EPYC, Intel Xeon).", "single points in PBEsol, RPBE, optB86b-vdW, in our DFT code, 4 runs (96 to 97 atoms): 63 to 1,116 s each on 8 vCPUs (AMD EPYC, Intel Xeon).", "relaxations of a reference crystal or molecule in each functional, in our DFT code, 8 runs (1 to 8 atoms): 4 to 66 s each on 8 vCPUs (AMD EPYC).", "a search for single sites' forms with the learned potential PET-OMat-S 1.0, which only proposes structures, 2 runs (96 atoms): 47 to 65 s each on 4 vCPUs (AMD EPYC, Intel Xeon).", "r²SCAN relaxations of one site, in our DFT code, 2 runs (96 atoms): 94 to 101 s each on 8 vCPUs (AMD EPYC).", "a search for forms and paths with the learned potential PET-OMat-S 1.0, which only proposes structures (97 atoms): 1,055 s on 8 vCPUs (AMD EPYC).", "a stretch of the search for the lowest path, which is many r²SCAN relaxations and elastic bands, in our DFT code, 3 runs (97 atoms): 2,606 to 3,030 s each on 16 vCPUs (AMD EPYC).", "single points in HSE06, in our DFT code (97 atoms): 41 s on one H200."]}